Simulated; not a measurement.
{"formula": "PbSe", "space_group": "Fm-3m", "property": "the electronic permittivity and Born charges in a chosen functional, on the same structure", "method": {"name": "the electrons' response, starting from the crystal as relaxed in r²SCAN+rVV10", "program": "our DFT code", "settings": {"functional": "r2scan"}, "run_in": "r²SCAN", "as_run": ["Our DFT code calculated the response to a field by perturbation theory in r²SCAN, on the structure from r²SCAN+rVV10."], "by_quantity": ["birefringence: r²SCAN, on the structure from r²SCAN+rVV10, of the electrons alone, at long wavelengths; in size", "electronic permittivity: r²SCAN, on the structure from r²SCAN+rVV10", "refractive index: r²SCAN, on the structure from r²SCAN+rVV10, of the electrons alone, at long wavelengths"], "in_general": "Perturbation theory in the chosen functional, with no U, gives the electrons' response to a uniform field, with local fields and exchange and correlation. The structure and magnetic order stay the ground state's, so a difference between functionals is the electrons' alone. Against about 20 crystals' measurements, the mean permittivity in PBEsol was typically 10% high, in r²SCAN 4% high and in HSE06 2% off, more at narrow gaps. Our DFT code, or in a repeat VASP, gives the permittivity and the Born charges, and our own scripts impose the crystal's symmetry and the charges' sum rule, and take square roots for the indices."}, "notes": ["Our DFT code calculated the response to a field by perturbation theory in r²SCAN, on the structure from r²SCAN+rVV10."], "values": {"electronic_permittivity_in_r²SCAN": 17.58, "refractive_index_in_r²SCAN": 4.193, "birefringence_in_r²SCAN": 0}, "structure": {"cell": {"a": 6.14}, "sites": [["Pb", "4a", 0, 0, 0], ["Se", "4b", 0.5, 0.5, 0.5]], "relaxed_in": "r²SCAN+rVV10", "starting_structure": "a measured one from the Crystallography Open Database"}, "notes_on_the_results": {"notes": ["Electronic permittivity ε∞, with the ions held: 17.58. Well below the gap and above the vibrations, the mean gives a refractive index of 4.193.", "Born charges in e, as means over directions: Pb +4.85, Se −4.85."]}, "run_times": {"this_calculation": ["Our DFT code, r²SCAN single point (2 atoms, 9×9×9 k-mesh): 2 s on 4 vCPUs (Intel Xeon).", "Our DFT code, r²SCAN DFPT permittivity and Born charges with their ground state (2 atoms, 9×9×9 k-mesh, 12×12×12 non-uniform k-mesh for the field's response in a reduced basis): 42 s on 4 vCPUs (Intel Xeon).", "Together these used 2.9 vCPU-minutes."]}}